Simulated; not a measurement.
{"formula": "Y5PdIn2", "space_group": "Pbam", "property": "optical response and colour of a metal", "method": {"name": "r²SCAN", "program": "dft", "known_error": "In our tests on 21 metals, its reflectance near 633 nm missed the measured one by 4 percentage points in the median, but by 19 to 28 in copper, TiN and AuAl₂, and in an earlier test by 38 in VN."}, "notes": ["The spectrum is that of independent particles, without local fields or spin–orbit coupling. The free electrons' damping isn't calculated, but taken as 0.1 eV. The transitions between bands are smeared by 0.1 eV, and their lifetimes, which would smooth peaks and dips, are left out.", "A reflectance is a flat surface's at normal incidence, and the colour is that of its mirror reflection in daylight. They and ε are means over polarisations. The film is free-standing and has that mean ε, and the sunlight is AM1.5G. The sphere is far smaller than the wavelength, and a value for a range is a mean over photon energy.", "The lowest plasmon is taken as the first energy at which ε₁ rises through zero with an ε₂ under 2, or under 5 if that zero is sharp. The strongest peak of energy loss can lie far higher. Over 8 eV ε₁ often grazes zero, so the plasmon can be many eV wide, and another zero could have counted. Its energy hasn't been tested against measurement."], "structure": {"cell": {"a": 7.2, "b": 12.627, "c": 4.837}, "sites": [["Y", "2a", 0, 0, 0], ["Y", "4g", 0.124, 0.2862, 0], ["Y", "4h", 0.1817, 0.5846, 0.5], ["Pd", "2c", 0, 0.5, 0], ["In", "4h", 0.1059, 0.8396, 0.5]], "relaxed_in": "r²SCAN", "starting_structure": "a guess, made by putting other elements into a known structure and scaling its cell"}, "values": {"unscreened_plasma_energy_of_free_electrons_eV": 1.86, "least_unscreened_plasma_energy_over_polarisations_eV": 1.55, "polarisation_of_plasmon_and_onset": "along c", "lowest_plasmon_eV": 12.24, "interband_onset_eV": null, "reflectance_percent": {"450 nm": 39, "550 nm": 49, "633 nm": 56, "650 nm": 57}, "permittivity_at_633_nm": {"ε1": -4.8, "ε2": 14}, "interband_ε2": {"0.5 eV": 62, "0.75 eV": 47, "1 eV": 37, "1.25 eV": 26, "1.5 eV": 21, "2 eV": 13, "3 eV": 9.4, "5 eV": 6.7}, "plasmonic_quality_−ε1/ε2_at_633_nm": 0.34, "colour_CIELAB": {"L*": 76, "a*": 3, "b*": 11, "C*": 11}, "sunlight_absorbed_by_an_opaque_piece_percent": 45, "daylight_through_a_10_nm_film_percent": 38, "width_of_hyperbolic_range_eV": 0.0, "absorption_of_a_small_sphere_in_water_um2_per_um3": {"400 to 700 nm": 23, "700 to 1350 nm": 6.0}, "mean_interband_ε2_from_800_to_2500_nm": 37}, "ground_state": {"method": "r²SCAN", "program": "dft", "energy_above_hull_meV_per_atom": 40, "magnetic_order": "none"}, "notes_on_the_results": {"notes": ["The free electrons' plasma energy is 1.86 eV (2.0 along a, 1.5 along b and 2.0 along c). The plasmon is given for light polarised along c, where the crystal conducts best. That polarisation's ε₁ first rises through zero at 0.29 eV, but with an ε₂ of 80 that is too damped to count as a plasmon. The lowest zero that is sharp, or has little loss, is the plasmon at 12.24 eV.", "For light polarised along c, the ε₂ of the transitions between bands is already over 1 at 0.3 eV, the lowest energy that is looked at, so no onset is given. A clear window, in which it stays under 1 just above the plasmon, is looked for only where the plasmon lies under 5 eV.", "At 633 nm, depending on the polarisation, it reflects 58% along a, 58% along b and 51% along c, a contrast of 7 points.", "The absorption of a small sphere of it in water has no strong, clear peak between 0.5 and 5 eV, but rises to 67 μm² per μm³ by 5 eV. The sphere's plasmon needs ε₁ near −3.5 and a small ε₂.", "From 2.34 eV to 3.71 eV, ε₁ is negative for one polarisation and positive for another, and that is the widest of several such stretches. But to count as hyperbolic it has to be larger in size than ε₂ in both, and no such range is 0.05 eV wide. Within that stretch it comes nearest at 3.24 eV, where ε is −1.9 + 7.6i along a, 1.9 + 7.2i along b and 1.5 + 8.2i along c."]}, "run_times": {"this_property": ["r²SCAN single point with independent-particle optics (16 atoms, 140 k-points, 70-point k-mesh for the optics, 281 bands, k·p interpolation between the k-points): 93 s on 16 vCPUs (Intel Xeon)."]}}